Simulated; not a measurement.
{"formula": "Sr2CaPN", "space_group": "P4/mmm", "property": "electric field gradients and quadrupole couplings", "method": {"name": "r²SCAN", "program": "dft", "known_error": "In our tests on 74 crystals, 83 quadrupole couplings of various elements lay typically 10% from the measured ones, and within 25% four times in five, though small ones can be far off."}, "notes": ["The gradients are for atoms at rest. Vzz is the tensor's principal value of largest size. A coupling is the size of eQVzz/h, for the isotope's tabulated quadrupole moment Q (Stone, IAEA, INDC(NDS)-0833, 2021)."], "structure": {"cell": {"a": 5.053, "c": 4.723}, "sites": [["Sr", "2e", 0, 0.5, 0.5], ["Ca", "1a", 0, 0, 0], ["P", "1c", 0.5, 0.5, 0], ["N", "1b", 0, 0, 0.5]], "relaxed_in": "r²SCAN", "starting_structure": "a calculated one from the Alexandria database"}, "values": {"sites": {"Sr": {"Vzz_1e21_V_per_m2": -21.3, "asymmetry": 0.06, "isotope": "87Sr", "quadrupole_coupling_size_MHz": 157, "highest_NQR_line_MHz": 26.1}, "Ca": {"Vzz_1e21_V_per_m2": -12.7, "asymmetry": 0.0, "isotope": "43Ca", "quadrupole_coupling_size_MHz": 12.6, "highest_NQR_line_MHz": 2.69}, "P": {"Vzz_1e21_V_per_m2": -2.66, "asymmetry": 0.0}, "N": {"Vzz_1e21_V_per_m2": 0.42, "asymmetry": 0.0, "Vzz_axis": "along c (towards a neighbouring Ca)", "isotope": "14N", "quadrupole_coupling_size_MHz": 0.208, "highest_NQR_line_MHz": 0.156}}}, "ground_state": {"method": "r²SCAN", "program": "dft", "energy_above_hull_meV_per_atom": 64, "magnetic_order": "none"}, "notes_on_the_results": {"notes": ["By Löwdin's projections, N's p orbital along the axis of Vzz holds 1.43 electrons, and the two across it 1.44 each on average. These counts move charge from anions to cations, so they compare only between sites with like neighbours, and to about 0.03 electron. In our tests an imbalance of under 0.2 electron followed the gradient poorly.", "The remaining notes are on the crystal's structure and ground state.", "At its size, the gap in r²SCAN is typically 20 to 40% too narrow, by our tests, and can be under half the real one."]}, "run_times": {"this_property": ["r²SCAN single point with electric field gradients (5 atoms, 320 k-points): 6 s on 4 vCPUs (AMD EPYC).", "r²SCAN single point (5 atoms, 320 k-points): 6 s on 4 vCPUs (AMD EPYC).", "Together these used 48 vCPU-seconds."]}}